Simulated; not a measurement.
{"formula": "BaNi2(PO4)2", "space_group": "R-3", "property": "electric field gradients and quadrupole couplings", "method": {"name": "r²SCAN+U (U = 2.4 eV on Ni)", "program": "our DFT code", "known_error": "In our tests on 74 crystals, none a known magnet or with a U, 83 quadrupole couplings lay typically 10% from the measured ones, but small ones can be far off, and in four salts with nearly degenerate d orbitals Fe's Mössbauer splittings were mostly 1.6 to 3 times too large."}, "notes": ["The gradients are for atoms at rest. Vzz is the tensor's principal value of largest size. A coupling is the size of eQVzz/h, for the isotope's tabulated quadrupole moment Q (Stone, IAEA, INDC(NDS)-0833, 2021). A site's number counts its element's sites in the structure's order.", "The gradient at Ni is less sure than the known error says. In our repeats of gradients over 0.3 × 10²¹ V/m² that passed our other checks, our DFT code's and VASP's sizes differed by over a quarter at 17 of 48 sites of Ni and 12 of 44 of Ir, against 4% of all others.", "The gradients are those of the magnetic state, whose order, uneven filling of the orbitals or slight distortion can give a site a gradient or an asymmetry that the structure's symmetry forbids. Where it makes a site's atoms differ, the largest is given. An NQR line leaves out the hyperfine field of that order, which would split it.", "The remaining notes are on the crystal's structure and ground state.", "In our tests on oxides of divalent Mn or Ni, the gap in r²SCAN with a U was mostly too narrow, by up to 1.8 eV.", "r²SCAN+U can choose the wrong magnetic order, or give one to a crystal that really has none."], "structure": {"cell": {"a": 4.808, "c": 23.379}, "sites": [["Ba", "3a", 0, 0, 0], ["Ni", "6c", 0, 0, 0.1688], ["P", "6c", 0, 0, 0.4268], ["O", "6c", 0, 0, 0.362], ["O", "18f", 0.0088, 0.3111, 0.5517]], "relaxed_in": "r²SCAN+U (U = 2.4 eV on Ni)", "starting_structure": "a measured one from the Crystallography Open Database"}, "values": {"sites": {"Ba": {"Vzz_1e21_V_per_m2": 11.8, "asymmetry": 0.0, "isotope": "137Ba", "quadrupole_coupling_size_MHz": 67.2, "highest_NQR_line_MHz": 33.6}, "Ni": {"Vzz_1e21_V_per_m2": 0.22, "asymmetry": 0.0, "isotope": "61Ni", "quadrupole_coupling_size_MHz": 0.865, "highest_NQR_line_MHz": 0.433}, "P": {"Vzz_1e21_V_per_m2": -2.71, "asymmetry": 0.0}, "O1": {"Vzz_1e21_V_per_m2": 7.56, "asymmetry": 0.0, "Vzz_axis": "along c (towards a neighbouring P)", "isotope": "17O", "quadrupole_coupling_size_MHz": 4.68, "highest_NQR_line_MHz": 1.4}, "O2": {"Vzz_1e21_V_per_m2": 9.9, "asymmetry": 0.3, "Vzz_axis": "towards a neighbouring P", "isotope": "17O", "quadrupole_coupling_size_MHz": 6.13, "highest_NQR_line_MHz": 1.81}}}, "ground_state": {"method": "r²SCAN+U", "program": "our DFT code", "energy_above_hull_meV_per_atom": 0, "magnetic_order": "antiferromagnetic"}, "notes_on_the_results": {"notes": ["By Löwdin's projections, O1's p orbital along the axis of Vzz holds 1.56 electrons, and the two across it 1.75 each on average; O2's p orbital along the axis of Vzz holds 1.57 electrons, and the two across it 1.80 each on average. These counts move charge from anions to cations, so they compare only between sites with like neighbours, and to about 0.03 electron. They can explain a change of tens of percent in a gradient, but no smaller one."]}, "run_times": {"this_property": ["Our DFT code, r²SCAN+U single point with electric field gradients (13 atoms, 256 k-points, spin-polarised): 27 s on 16 vCPUs (AMD EPYC).", "Our DFT code, r²SCAN+U single point (13 atoms, 256 k-points, spin-polarised): 53 s on 16 vCPUs (Intel Xeon).", "Together these used 21 vCPU-minutes."]}}